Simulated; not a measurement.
{"formula": "CaLu2O4", "space_group": "Cmcm", "property": "orbital make-up of the electronic states", "method": {"name": "r²SCAN, with Löwdin's projections of the states", "program": "our DFT code", "known_error": "In our tests on 61 crystals, our DFT code and VASP agreed within 0.05 eV on a centre and 1 point on a share nine times in ten, but another choice of orbitals often changes a share by 10 to 60% of itself, and typically moves a centre by 0.1 eV, or by 0.3 for an early metal's d and 0.7 for a metal's p."}, "notes": ["Our DFT code projects the states on free atoms' orbitals, made orthogonal by Löwdin's method, and our own script averages over energy, so counts and shares are approximate.", "A shell's centre is the mean energy of the middle 80% of its filled states, over all its element's atoms, and its marks are the means around their 10% and 90% points. Its count includes its share of the bonds, so a formally empty shell has one too.", "What a shell has below the lowest energy that is counted, as in the 2s bands of N, O and F, is left out, so its count can be short.", "Energies are from the valence-band top, and states are counted down to −12 eV. A shell may have gaps between its marks, so its centre is a mean and needn't be a level. Weight in a distant band can pull a mark far out, and the centre too.", "The shares of the highest filled and the lowest empty state are means over any states that are degenerate with them. Those within 0.3 eV can differ, since a flatter band nearby can outweigh that state.", "The rest of the states lies in shells that aren't named, such as most elements' outer s, or in no orbital, as between the atoms. Most metals' empty p shells aren't projected on, so their neighbours' counts and shares take in part of that weight.", "The empty d shell of Ca is projected on for the shares, and not for the counts.", "The d shells of Ca and Lu are wide enough to take in part of the neighbours' states, so their weight in the filled states can be too high.", "r²SCAN puts Lu's filled 4f levels too high, so their centre is too shallow, and their share of the highest filled states can be too high.", "These states are calculated without spin–orbit coupling, which would split Lu 4f.", "The remaining notes are on the crystal's structure and ground state.", "The gap in r²SCAN is typically 20 to 30% too narrow, by our tests."], "values": {"filled_shells": {"Lu 5d": {"electrons_per_atom": 1.3, "centre_eV": -2.63, "lower_mark_eV": -3.7, "upper_mark_eV": -1.2}, "Lu 4f": {"electrons_per_atom": 14.0, "centre_eV": -1.84, "lower_mark_eV": -2.3, "upper_mark_eV": -1.2}, "O 2p": {"electrons_per_atom": 5.0, "centre_eV": -2.05, "lower_mark_eV": -3.4, "upper_mark_eV": -0.6}}, "shares_within_0.3_eV_of_the_valence_band_top_percent": {"O 2p": 74, "Lu 4f": 21, "Lu 5d": 2, "Ca 3d": 1, "the rest": 2}, "shares_within_0.3_eV_of_the_conduction_band_bottom_percent": {"Lu 5d": 72, "Ca 3d": 17, "O 2p": 7, "the rest": 3}, "shares_of_the_highest_filled_state_percent": {"O 2p": 77, "Lu 4f": 20, "Ca 3d": 1, "Lu 5d": 1, "the rest": 2}, "shares_of_the_lowest_empty_state_percent": {"Lu 5d": 72, "Ca 3d": 18, "O 2p": 6, "the rest": 3}}, "structure": {"cell": {"a": 3.231, "b": 10.742, "c": 10.746}, "sites": [["Ca", "4c", 0, 0.1129, 0.25], ["Lu", "8f", 0, 0.3675, 0.074], ["O", "4a", 0, 0, 0], ["O", "4c", 0, 0.4622, 0.25], ["O", "8f", 0, 0.267, 0.6127]], "relaxed_in": "r²SCAN", "starting_structure": "a guess, made by putting other elements into a known structure and scaling its cell"}, "ground_state": {"method": "r²SCAN", "program": "our DFT code", "energy_above_hull_meV_per_atom": 44, "magnetic_order": "none"}, "notes_on_the_results": {"notes": ["The remaining notes are on the crystal's structure and ground state.", "Another structure of this formula, a measured one (COD 2002246) in space group Pnma, lies 12 meV per atom below the crystal."]}, "run_times": {"this_property": ["Our DFT code, r²SCAN single point with density of states, 2 runs (14 atoms, 192 k-points, 1,944-point k-mesh for the density of states): 39 to 41 s each on 16 vCPUs (AMD EPYC).", "Of these, the runs added for the analysis of the shells (methods run: r²SCAN) used 11 vCPU-minutes.", "Of these, the runs added for the analysis of the band edges (methods run: r²SCAN) used 10 vCPU-minutes.", "A calculation may also rest on runs that weren't added for it."]}}